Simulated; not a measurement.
{"formula": "BaRhZn3", "space_group": "Imma", "property": "Bader charges", "method": {"name": "r²SCAN, with Bader's analysis of the density", "program": "our DFT code", "known_error": "In our tests on over 100 crystals, our DFT code's and VASP's mean charges of an element differed by 0.01 e in the median, and by about 0.3 e at most, in perchlorates, where our DFT code's match a calculation with all the electrons."}, "notes": ["A Bader charge is not an oxidation state: in a salt it's usually smaller, and in an alloy it also counts how the atoms share the space.", "Our own script averages the atoms' charges, and gives any maximum of the density on a bond between two like atoms of a non-metal or metalloid to those atoms.", "Electrons between the atoms, as in an electride, count as an atom's unless the density has a maximum there."], "values": {"mean_charges_e": {"Ba": 1.27, "Rh": -1.09, "Zn": -0.06}, "mean_basin_volumes_Å3": {"Ba": 27.8, "Rh": 23.9, "Zn": 20.0}}, "structure": {"cell": {"a": 6.637, "b": 9.56, "c": 7.036}, "sites": [["Ba", "4e", 0, 0.25, 0.4208], ["Rh", "4a", 0, 0, 0], ["Zn", "4e", 0, 0.25, 0.928], ["Zn", "8g", 0.25, 0.541, 0.25]], "relaxed_in": "r²SCAN", "starting_structure": "a calculated one from the Open Quantum Materials Database"}, "ground_state": {"method": "r²SCAN", "program": "our DFT code", "energy_above_hull_meV_per_atom": 0, "magnetic_order": "none"}, "run_times": {"this_property": ["Our DFT code, r²SCAN single point with Bader charges (10 atoms, 400 k-points): 43 s on 4 vCPUs (AMD EPYC)."]}}